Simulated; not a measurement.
{"formula": "YVO4", "space_group": "I4_1/a", "property": "elastic stiffness", "method": {"name": "r²SCAN, from the stresses under strains of about 1% with the atoms relaxed, at 0 K", "program": "dft", "known_error": "In our tests of r²SCAN on semiconductors and insulators without moments, the bulk modulus was typically 6% from the measured one (167 crystals), and the shear modulus 4%, mostly too high (57)."}, "notes": ["The constants are the independent ones, in Voigt's notation, with x along a and y in the plane of a and b.", "The first three moduli are a polycrystal's, as Hill's means of Reuss's and Voigt's bounds, and they give the sound speeds and the Debye temperature. The hydrostatic bulk modulus is a single crystal's, in the limit of zero pressure. The minimum conductivity is Cahill's estimate of what vibrations alone would carry in the same solid fully disordered, at high temperature, and isn't the crystal's.", "An elastically stable crystal can still have unstable vibrations.", "The remaining notes are on the crystal's structure and ground state.", "A real form can lie above another if it is made at high pressure or temperature. DFT can also misrank two forms, as r²SCAN puts rutile above anatase, and hcp Co above bcc.", "In our tests on thirteen oxides of pentavalent V, the gap in r²SCAN was from 13% narrower than the measured one to 30% wider, and more often wider."], "values": {"bulk_modulus_GPa": 155, "shear_modulus_GPa": 64.3, "young_modulus_GPa": 169, "poisson_ratio": 0.32, "elastically_stable": true, "elastic_constants_GPa": {"C11": 257, "C12": 128, "C13": 103, "C33": 223, "C44": 60.9, "C66": 76.6, "C16": 26.8}, "density_g_per_cm3": 4.78, "hydrostatic_bulk_modulus_GPa": 154, "bulk_modulus_bounds_GPa": [154, 156], "shear_modulus_bounds_GPa": [62.0, 66.6], "universal_anisotropy_index": 0.38, "bulk_over_shear_modulus": 2.42, "young_moduli_along_x_y_z_GPa": [160, 160, 168], "linear_compressibilities_along_x_y_z_per_TPa": [1.85, 1.85, 2.77], "longitudinal_sound_speed_km_per_s": 7.1, "transverse_sound_speed_km_per_s": 3.67, "mean_sound_speed_km_per_s": 4.11, "debye_temperature_K": 537, "minimum_lattice_thermal_conductivity_W_per_m_K": 1.5}, "measured": ["The measured bulk modulus is 138 ± 8 GPa, at room temperature, by high-pressure x-ray diffraction, on a powder (quoted by Errandonea and Garg, arXiv:1805.12418, 2018).", "Crystals usually soften as they warm, so a modulus that is measured at room temperature tends to lie below the true one at 0 K.", "Measured on YVO4 (I41/amd): Poisson's ratio 0.33 (single crystal, Nd-doped).", "Measured on YVO4 (I41/amd): Young's modulus 133 GPa.", "Measured: bulk modulus 138 GPa (powder, high-pressure XRD).", "Measured on YVO4 (I41/amd): density 4.22 g/cm³ (298 K).", "Measured on YVO4 (zircon type, I41/amd): density 4.25 g/cm³ (synthetic)."], "structure": {"origin_choice": 2, "cell": {"a": 5.027, "c": 11.205}, "sites": [["Y", "4a", 0, 0.25, 0.125], ["V", "4b", 0, 0.25, 0.625], ["O", "16f", 0.1447, 0.0034, 0.2946]], "relaxed_in": "r²SCAN", "starting_structure": "a calculated one from the Materials Project"}, "ground_state": {"method": "r²SCAN", "program": "dft", "energy_above_hull_meV_per_atom": 23, "magnetic_order": "none"}, "notes_on_the_results": {"notes": ["The remaining notes are on the crystal's structure and ground state.", "The crystal lies 23 meV per atom above another structure of this formula, a measured one (COD 9009764) in space group I4_1/amd."]}, "run_times": {"this_property": ["r²SCAN relaxation in a fixed cell for the elastic constants, 4 runs (12 atoms, 128 k-points): from 16 s to 44 s (both of those: 6 steps) on 16 vCPUs (AMD EPYC), summing to 1.9 min.", "r²SCAN relaxation in a fixed cell for the elastic constants (12 atoms, 128 k-points, 2 steps): 20 s on 4 vCPUs (AMD EPYC).", "Together these used 33 vCPU-minutes."]}}